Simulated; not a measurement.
{"material": "amorphous SiO₂/largely crystalline HfO₂ with an oxide layer of 50% Bi and 50% La", "family": "dipole layers between amorphous silica and largely crystalline hafnia", "design": {"dopant": "La", "codopant": "Bi", "share": 50}, "added_cations_1e14_per_cm2": {"Bi": 3.63, "La": 3.63}, "method": "Learned potentials made this structure. NEP89 quenched the two films, and PET-MAD relaxed them, and then, with every mass set to 25 u, melted the middle of the stack at 5000 K, held it at 3200 K for 4.5 ps, cooled it to 1400 K in 9 ps and then to 100 K, and relaxed it. r²SCAN at 500 eV (PAW, Γ point, dipole correction) then relaxed it for up to 12 steps, towards 0.12 eV/Å. Atoms tagged 0 stayed where the potentials put them, and those tagged 2 moved as one body. The undoped stacks' and crystalline oxides' values were calculated beforehand in the DFT code, with the same PAW files. A threshold shift is the vacuum step of a blank, which is the same stack with a layer of HfO₂, less this stack's.", "check_against_measurements": "This method missed its check: for six elements, differences between mean shifts were 0.32 V off, where 0.25 was allowed and predicting no change gives 0.44. That supports a large change's direction, and not its size. The other quantities are unchecked. No measured shift was compared for Bi.", "limits": "There is no silicon channel, gate metal or fixed charge, and the layer was put at the interface by hand. The potentials have no explicit long-range electrostatics. PET-MAD's energies favour large dipoles more than r²SCAN's do, so it probably exaggerates differences between layers. The slab's free faces can set its gap. The melt's height is fixed by an assumed volume for each oxide, which the added thickness mostly repeats.", "note": "This is one small glass. Its step scatters from glass to glass by 0.6 to 1.2 V, depending on the layer, so only the mean of many is a prediction. A state's shares are as the DFT code divides it among the atoms, and another division would give other shares.", "zero_of_the_shifts": "The blank only adds HfO₂ to HfO₂, which should shift nothing, yet its vacuum step lies 0.26 ± 0.05 V from that of the stack with no layer, for an unknown cause. So the zero of these shifts is unsure by about that much, and those from the blank were mostly more negative than the measured ones.", "threshold_shift_of_all_cells_V": {"mean": -0.727, "standard_error": 0.077, "cells": 128, "mean_from_the_stack_with_no_layer": -0.463}, "r2SCAN": {"vacuum_step_hafnia_less_silica_eV": -0.653, "slab_gap_eV": 3.792, "highest_filled_state_shares": {"O": 0.78, "Si": 0.02, "Hf": 0.01, "La": 0.01, "Bi": 0.17}, "lowest_empty_state_shares": {"O": 0.45, "Si": 0.01, "Hf": 0.04, "La": 0.07, "Bi": 0.43}, "threshold_shift_V": -1.291, "largest_force_left_eV_per_angstrom": 0.087, "dopants": {"Bi": {"effective_coordination_number": 3.65, "oxygen_bond_angstrom": 2.191, "share_of_its_oxygens_on_Si": 0.46, "share_of_its_oxygens_on_Hf": 0.38}, "La": {"effective_coordination_number": 5.33, "oxygen_bond_angstrom": 2.396, "share_of_its_oxygens_on_Si": 0.26, "share_of_its_oxygens_on_Hf": 0.63}}, "Si_O_Si_bridges": 41, "oxygens_on_one_Si": 14, "O_O_bonds": 0}, "structure_from_the_learned_potentials": {"cell_angstrom": [10.5, 10.5, 30.0], "elements": "O O O O O Si Si O Si Si Si Si O O O O O O Si O O O Si O Si Si O Si Si O O O O O O Si O O O O Si O O O O Si Si Si O O O Si Si Si O O O O O O O Si O O O Si O O Si Si O O Hf Hf O Hf Hf O Hf O O O O O Hf O O O O Hf O O Hf Hf Hf Hf Hf O Hf O O Hf Hf O O O O O O O O Hf O O Hf O Hf O O O O O Hf O O Hf O O O O O Hf O O O O Hf O Hf O O O Hf O O O La La O La O O La O Bi Bi Bi O O O Bi O O O", "tags": "11100010101011010011110001001100010111001110101101010011110111000111000021212112221112111112212111112221211122222222222121111112212221112112122211111111111111111111", "positions_angstrom": [[9.784, 9.777, 10.47], [1.58, 7.689, 10.226], [7.458, 7.365, 15.163], [3.056, 2.138, 5.44], [9.836, 2.84, 7.733], [6.588, 8.017, 8.69], [10.126, 4.869, 11.7], [6.633, 6.939, 7.486], [2.926, 8.256, 9.552], [5.746, 5.693, 6.998], [5.126, 3.718, 11.374], [9.728, 3.36, 6.179], [10.198, 8.05, 8.605], [6.309, 3.211, 12.328], [7.892, 8.933, 8.535], [4.236, 0.419, 12.442], [4.562, 0.267, 6.608], [6.863, 2.815, 7.673], [6.171, 6.498, 11.5], [3.234, 8.717, 13.412], [0.528, 1.476, 9.885], [6.495, 7.387, 10.166], [1.737, 2.535, 6.274], [1.404, 1.349, 7.35], [3.181, 6.99, 6.853], [0.302, 6.907, 9.619], [0.522, 5.616, 8.682], [4.098, 9.515, 7.474], [8.549, 8.436, 15.788], [0.965, 3.354, 15.902], [2.936, 9.624, 8.626], [5.341, 8.984, 8.363], [10.031, 4.957, 6.304], [3.752, 8.783, 10.848], [1.696, 6.51, 6.452], [3.208, 9.705, 12.086], [5.684, 9.442, 14.018], [2.433, 4.77, 13.825], [3.284, 7.019, 8.488], [5.412, 4.876, 8.359], [5.699, 0.386, 13.255], [1.711, 10.258, 11.72], [5.272, 7.3, 12.568], [1.871, 3.975, 7.042], [3.621, 3.401, 11.806], [6.883, 3.196, 6.078], [2.231, 3.704, 12.604], [6.172, 6.485, 15.672], [3.531, 8.483, 6.351], [1.885, 2.299, 13.401], [0.426, 2.668, 5.318], [4.743, 8.163, 13.794], [5.512, 3.273, 8.473], [0.095, 1.511, 8.306], [10.01, 6.286, 10.867], [9.011, 3.791, 11.258], [1.131, 4.214, 11.529], [9.934, 5.158, 13.286], [6.562, 4.777, 5.949], [6.888, 0.447, 12.192], [9.959, 1.051, 12.3], [9.363, 9.392, 8.938], [9.449, 0.382, 8.208], [4.343, 6.039, 6.273], [8.344, 2.953, 5.47], [0.327, 0.392, 11.135], [5.552, 2.823, 10.011], [7.47, 5.961, 12.24], [0.892, 5.282, 7.144], [4.426, 1.811, 6.231], [4.299, 2.592, 7.654], [5.72, 2.302, 5.383], [7.403, 1.844, 24.252], [0.177, 2.733, 20.621], [2.15, 0.701, 24.671], [0.638, 8.193, 20.428], [3.902, 1.851, 24.252], [4.022, 9.485, 18.841], [7.025, 1.138, 16.139], [2.147, 5.954, 24.679], [0.399, 3.104, 22.673], [9.15, 8.394, 24.621], [5.511, 9.681, 21.019], [9.041, 7.766, 17.178], [5.362, 0.452, 19.167], [5.654, 0.7, 24.675], [7.238, 9.972, 19.087], [4.159, 4.37, 19.011], [8.758, 1.758, 20.48], [7.455, 3.332, 20.49], [10.269, 0.798, 17.364], [0.397, 5.629, 22.865], [3.897, 7.104, 24.249], [3.767, 8.241, 20.487], [9.15, 9.762, 23.142], [8.816, 6.108, 18.237], [9.077, 0.431, 19.034], [5.73, 4.451, 21.04], [9.684, 2.889, 17.006], [9.21, 9.236, 20.7], [9.147, 5.952, 24.682], [0.399, 1.847, 24.252], [5.651, 9.765, 23.146], [8.744, 2.087, 15.344], [5.649, 5.956, 24.678], [2.086, 3.753, 20.892], [5.87, 1.442, 14.48], [3.549, 1.542, 19.491], [7.402, 0.379, 22.854], [5.649, 3.142, 24.626], [9.151, 3.139, 24.634], [2.149, 9.768, 23.143], [2.146, 8.395, 24.615], [0.399, 8.355, 22.662], [7.4, 7.101, 24.251], [0.399, 0.382, 22.856], [9.149, 4.511, 23.16], [7.409, 3.102, 22.673], [5.646, 8.397, 24.621], [2.16, 9.501, 21.043], [3.9, 8.356, 22.663], [2.173, 6.915, 20.748], [4.093, 3.107, 20.532], [2.138, 6.111, 16.759], [0.208, 3.444, 18.752], [7.189, 8.536, 20.561], [5.48, 7.161, 20.708], [7.404, 8.351, 22.665], [3.899, 5.628, 22.866], [5.899, 2.0, 20.358], [3.903, 0.382, 22.859], [5.65, 4.516, 23.157], [2.152, 3.142, 24.626], [2.093, 0.666, 15.775], [9.233, 4.196, 21.083], [3.876, 6.945, 18.724], [0.398, 7.103, 24.248], [9.808, 8.819, 14.855], [5.667, 5.804, 19.192], [9.148, 0.696, 24.672], [0.459, 0.867, 19.9], [7.402, 5.628, 22.865], [2.147, 4.515, 23.155], [3.902, 3.104, 22.67], [6.128, 5.086, 14.895], [9.298, 4.841, 16.7], [10.472, 0.479, 14.656], [7.985, 1.844, 10.966], [5.425, 1.045, 17.299], [1.911, 5.322, 18.991], [8.036, 1.908, 17.907], [1.392, 8.599, 18.563], [1.991, 0.384, 18.252], [7.396, 4.563, 18.919], [2.9, 2.5, 15.262], [7.685, 4.383, 13.626], [3.048, 7.954, 17.077], [7.793, 9.87, 16.079], [6.155, 6.339, 17.261], [7.506, 7.02, 19.424], [0.763, 5.456, 15.089], [5.216, 5.276, 11.009], [4.779, 7.327, 15.203], [10.315, 6.506, 19.456]]}, "structure_after_r2SCAN": {"cell_angstrom": [10.5, 10.5, 30.0], "elements": "O O O O O Si Si O Si Si Si Si O O O O O O Si O O O Si O Si Si O Si Si O O O O O O Si O O O O Si O O O O Si Si Si O O O Si Si Si O O O O O O O Si O O O Si O O Si Si O O Hf Hf O Hf Hf O Hf O O O O O Hf O O O O Hf O O Hf Hf Hf Hf Hf O Hf O O Hf Hf O O O O O O O O Hf O O Hf O Hf O O O O O Hf O O Hf O O O O O Hf O O O O Hf O Hf O O O Hf O O O La La O La O O La O Bi Bi Bi O O O Bi O O O", "tags": "11100010101011010011110001001100010111001110101101010011110111000111000021212112221112111112212111112221211122222222222121111112212221112112122211111111111111111111", "positions_angstrom": [[9.722, 9.816, 10.487], [1.582, 7.661, 10.228], [7.309, 7.608, 15.134], [3.056, 2.138, 5.44], [9.836, 2.84, 7.733], [6.588, 8.017, 8.69], [10.041, 4.904, 11.672], [6.633, 6.939, 7.486], [2.915, 8.257, 9.556], [5.746, 5.693, 6.998], [5.063, 3.794, 11.369], [9.728, 3.36, 6.179], [10.213, 8.083, 8.616], [6.227, 3.296, 12.348], [7.892, 8.933, 8.535], [4.135, 0.49, 12.42], [4.562, 0.267, 6.608], [6.863, 2.815, 7.673], [6.115, 6.576, 11.521], [3.13, 8.764, 13.374], [0.5, 1.496, 9.884], [6.471, 7.424, 10.17], [1.737, 2.535, 6.274], [1.404, 1.349, 7.35], [3.181, 6.99, 6.853], [0.286, 6.912, 9.617], [0.522, 5.616, 8.682], [4.098, 9.515, 7.474], [8.402, 8.673, 15.751], [0.835, 3.564, 15.86], [2.936, 9.624, 8.626], [5.341, 8.984, 8.363], [10.031, 4.957, 6.304], [3.72, 8.826, 10.841], [1.696, 6.51, 6.452], [3.137, 9.757, 12.059], [5.513, 9.564, 14.083], [2.352, 4.887, 13.776], [3.284, 7.019, 8.488], [5.412, 4.876, 8.359], [5.562, 0.485, 13.288], [1.648, 10.286, 11.674], [5.235, 7.425, 12.567], [1.871, 3.975, 7.042], [3.544, 3.491, 11.762], [6.883, 3.196, 6.078], [2.158, 3.802, 12.57], [6.079, 6.67, 15.679], [3.531, 8.483, 6.351], [1.818, 2.407, 13.383], [0.426, 2.668, 5.318], [4.64, 8.25, 13.791], [5.512, 3.273, 8.473], [0.095, 1.511, 8.306], [9.942, 6.328, 10.842], [8.929, 3.846, 11.19], [1.053, 4.28, 11.487], [9.851, 5.169, 13.26], [6.562, 4.777, 5.949], [6.791, 0.508, 12.268], [9.897, 1.111, 12.302], [9.35, 9.408, 8.954], [9.449, 0.382, 8.208], [4.343, 6.039, 6.273], [8.344, 2.953, 5.47], [0.263, 0.436, 11.147], [5.509, 2.869, 10.022], [7.409, 6.048, 12.268], [0.892, 5.282, 7.144], [4.426, 1.811, 6.231], [4.299, 2.592, 7.654], [5.72, 2.302, 5.383], [7.249, 2.203, 24.232], [0.016, 3.087, 20.606], [1.996, 1.06, 24.651], [0.48, 8.504, 20.421], [3.748, 2.21, 24.232], [3.872, 9.813, 18.809], [6.887, 1.406, 16.125], [1.993, 6.313, 24.659], [0.245, 3.463, 22.653], [8.996, 8.753, 24.601], [5.354, 10.031, 20.994], [8.854, 8.057, 17.174], [5.206, 0.788, 19.161], [5.5, 1.06, 24.655], [7.086, 10.302, 19.061], [4.016, 4.698, 18.997], [8.6, 2.107, 20.463], [7.298, 3.668, 20.49], [10.111, 1.102, 17.351], [0.243, 5.989, 22.845], [3.743, 7.463, 24.229], [3.614, 8.586, 20.473], [8.996, 10.121, 23.123], [8.661, 6.402, 18.229], [8.922, 0.765, 19.038], [5.577, 4.805, 21.018], [9.542, 3.205, 16.994], [9.063, 9.584, 20.679], [8.993, 6.311, 24.662], [0.245, 2.206, 24.232], [5.497, 10.124, 23.126], [8.579, 2.384, 15.322], [5.495, 6.316, 24.659], [1.932, 4.097, 20.866], [5.691, 1.585, 14.479], [3.404, 1.879, 19.47], [7.248, 0.738, 22.834], [5.495, 3.502, 24.606], [8.997, 3.498, 24.615], [1.995, 10.127, 23.123], [1.992, 8.754, 24.595], [0.245, 8.715, 22.642], [7.246, 7.46, 24.231], [0.245, 0.742, 22.837], [8.995, 4.87, 23.14], [7.255, 3.461, 22.653], [5.492, 8.756, 24.601], [2.004, 9.842, 21.006], [3.746, 8.715, 22.643], [2.028, 7.248, 20.746], [3.938, 3.443, 20.513], [1.966, 6.406, 16.732], [0.058, 3.782, 18.726], [7.038, 8.872, 20.536], [5.332, 7.515, 20.69], [7.25, 8.71, 22.645], [3.745, 5.988, 22.846], [5.742, 2.342, 20.343], [3.749, 0.741, 22.839], [5.496, 4.876, 23.137], [1.998, 3.501, 24.607], [1.945, 0.857, 15.8], [9.076, 4.552, 21.058], [3.735, 7.27, 18.702], [0.244, 7.462, 24.229], [9.684, 8.991, 14.825], [5.522, 6.132, 19.198], [8.994, 1.055, 24.653], [0.295, 1.219, 19.899], [7.248, 5.987, 22.845], [1.993, 4.874, 23.136], [3.748, 3.463, 22.65], [6.098, 5.233, 14.975], [9.182, 5.151, 16.651], [10.282, 0.678, 14.733], [7.903, 1.883, 11.022], [5.299, 1.36, 17.285], [1.762, 5.664, 18.981], [7.902, 2.232, 17.882], [1.26, 8.898, 18.546], [1.835, 0.682, 18.286], [7.255, 4.876, 18.904], [2.786, 2.662, 15.256], [7.596, 4.485, 13.671], [2.899, 8.247, 17.049], [7.713, 10.16, 15.992], [6.068, 6.621, 17.272], [7.379, 7.336, 19.436], [0.685, 5.642, 15.026], [5.158, 5.357, 11.021], [4.646, 7.408, 15.185], [10.163, 6.843, 19.436]]}, "run_times": ["melt and quench of 2 cells with the learned potential PET-MAD, 64 runs (164 atoms): 2,328 to 7,603 s each on 4 vCPUs (AMD EPYC, Intel Xeon).", "r²SCAN relaxation, 128 runs (164 atoms): 131 to 1,027 s each on 16 vCPUs (AMD EPYC, Intel Xeon).", "HSE06 single point, 4 runs (164 atoms): 417 to 1,067 s each on 16 vCPUs (AMD EPYC, Intel Xeon)."]}